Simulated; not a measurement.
{"formula": "Ba2AgSi3", "space_group": "Fddd", "property": "Bader charges", "method": {"name": "r²SCAN, with Bader's analysis of the density", "program": "our DFT code", "known_error": "In our tests on over 100 crystals, our DFT code's and VASP's mean charges of an element differed by 0.01 e in the median, and by about 0.3 e at most, in perchlorates, where our DFT code's match a calculation with all the electrons."}, "notes": ["A Bader charge is not an oxidation state: in a salt it's usually smaller, and in an alloy it also counts how the atoms share the space.", "Our own script averages the atoms' charges, and gives any maximum of the density on a bond between two like atoms of a non-metal or metalloid to those atoms.", "The remaining notes are on the crystal's structure and ground state.", "In an intermetallic compound, boride, carbide or silicide of a transition metal, the gap in r²SCAN can be too wide as well as too narrow."], "caution": "The crystal's structure or ground state is in some doubt; see the notes after the results.", "structure": {"origin_choice": 2, "cell": {"a": 8.615, "b": 14.934, "c": 19.893}, "sites": [["Ba", "16g", 0.125, 0.125, 0.0006], ["Ba", "16g", 0.125, 0.125, 0.5004], ["Ag", "16f", 0.125, 0.292, 0.125], ["Si", "16f", 0.125, 0.4653, 0.125], ["Si", "32h", 0.114, 0.2953, 0.878]], "relaxed_in": "r²SCAN", "starting_structure": "a measured one from the Crystallography Open Database"}, "values": {"mean_charges_e": {"Ba": 1.24, "Ag": -0.51, "Si": -0.66}, "mean_basin_volumes_Å3": {"Ba": 27.9, "Ag": 26.0, "Si": 26.0}}, "ground_state": {"method": "r²SCAN", "program": "our DFT code", "energy_above_hull_meV_per_atom": 0, "magnetic_order": "none"}, "notes_on_the_results": {"notes": ["The remaining notes are on the crystal's structure and ground state.", "Learned potentials relaxed some other structures of this formula and put them higher, and DFT didn't calculate them, so one may still be lower."]}, "run_times": {"this_property": ["Our DFT code, r²SCAN single point with Bader charges (24 atoms, 75 k-points): 15 s on 16 vCPUs (AMD EPYC)."]}}